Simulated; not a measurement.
{"formula": "CaGe2O5", "space_group": "C2/c", "property": "point defect", "of": {"defect": "Mn on Ge's site", "site": ["Ge", "4e", 0, 0.685, 0.25]}, "method": {"name": "HSE06 supercell at one k-point, with the atoms held where r²SCAN left them after a search in PBEsol, and corrected for its size", "program": "VASP 6.6.1, with our DFT code for the band gap and the permittivities, and pydefect 0.10.1 for the correction", "known_error": "Twelve levels of V to Ni in five semiconductors, none an oxide or halide, lay 0.2 eV too near the valence band on average and up to 0.75."}, "notes": ["Where Mn has a partly filled d or f shell, its levels are less sure, since its structures and spins come from semilocal functionals, and a hybrid too can misplace such a shell.", "Only the nearest neighbours are listed, so longer bonds may be left out.", "The remaining notes are on the crystal's structure and ground state.", "A measured crystal that otherwise matches it is reported with a distortion to a lower symmetry, which the calculated one lacks.", "The gap in r²SCAN is typically 20 to 30% too narrow, by our tests."], "caution": "Some of these results are doubtful; see the notes after them.", "values": {"host_band_gap_eV": 4.63, "stable_charges": [1, 0, -1, -2], "transition_levels": [{"charges": "+1/0", "above_valence_band_eV": 1.75, "below_conduction_band_eV": 2.88}, {"charges": "0/-1", "above_valence_band_eV": 2.41, "below_conduction_band_eV": 2.22}, {"charges": "-1/-2", "above_valence_band_eV": 3.65, "below_conduction_band_eV": 0.97}]}, "structure": {"cell": {"a": 6.558, "b": 8.786, "c": 6.887, "beta": 113.21}, "sites": [["Ca", "4e", 0, 0.3291, 0.25], ["Ge", "4a", 0, 0, 0], ["Ge", "4e", 0, 0.685, 0.25], ["O", "4e", 0, 0.0689, 0.25], ["O", "8f", 0.1055, 0.202, 0.6017], ["O", "8f", 0.1934, 0.44, 0.9267]], "relaxed_in": "r²SCAN", "starting_structure": "a calculated one from the Materials Project"}, "ground_state": {"method": "r²SCAN", "program": "our DFT code", "energy_above_hull_meV_per_atom": 0, "magnetic_order": "none"}, "notes_on_the_results": {"notes": ["Charges from +3 to −3 were calculated, in a supercell of 80 atoms whose images lie 9.8 Å apart. There, at one mean-value k-point, away from Γ, VASP relaxed 37 defect structures with PBEsol, and then, with r²SCAN, the best at each charge that the defect held. A relaxation stops, often at its first step in the second functional, once it is predicted to gain under 4 meV more in the first or 8 meV in the second, and that gain is counted. One that runs out of steps may have up to 50 meV left. The size correction (after Kumagai and Oba) uses a static permittivity of 10.7 to 12.2 by axis. Of two sites it is on the one that is lowest at a charge of +3, by 1.34 eV in PBEsol. Its other charges were started only there, and on another site its levels may differ.", "VASP then ran HSE06 on six of the defect's structures and on the perfect cell, with the atoms held. Those are the states that were stable in r²SCAN or might become so, with any other spin that lay lowest in PBEsol but that neither of the two could hold, and the hybrid hasn't tested any other charge. The valence-band top is the perfect cell's highest level, moved by r²SCAN's step from its k-point to the true top, and the gap of 4.6 eV is HSE06's by our DFT code.", "As the Fermi level rises through the gap, the defect's charge goes from +1 to 0, then −1, then −2. (+1/0) lies 1.75 eV above the valence-band top and 2.88 eV below the conduction-band bottom. (0/−1) lies 2.41 eV above the valence-band top and 2.22 eV below the conduction-band bottom. (−1/−2) lies 3.65 eV above the valence-band top and 0.97 eV below the conduction-band bottom.", "Counting from the valence-band top, the study from r²SCAN's energies, in the same gap, has (+3/+2) at 0.11 eV; (+2/+1) at 0.60 eV; (+1/0) at 2.28 eV; (0/−1) at 2.91 eV; (−1/−2) at 3.99 eV.", "At a charge of +1, with two unpaired electrons and 94% of the atoms' spin on one Mn, it has 4 O at 1.70 Å, where Ge had 4 O at 1.75 Å. At a charge of 0, with three unpaired electrons and 95% of the atoms' spin on one Mn, it has 4 O at 1.77 Å, where Ge had 4 O at 1.75 Å. At a charge of −1, with four unpaired electrons and 94% of the atoms' spin on one Mn, it has 4 O at 1.84 to 1.86 Å, where Ge had 4 O at 1.75 Å. At a charge of −2, with five unpaired electrons and 94% of the atoms' spin on one Mn, it has 4 O at 1.94 Å, where Ge had 4 O at 1.75 Å.", "At a charge of +2, HSE06 leaves a force of 0.9 eV/Å, net of any in the perfect cell, on an atom of a localised state that misses being stable by 0.02 eV, so that state might gain up to some tenths of an eV by relaxing.", "HSE06 often makes so wide a gap too narrow, by a few tenths of an eV or, in the widest, by over 2 eV, so levels may lie further from one edge or both than is given, and one just inside the true gap may be missed.", "Another form of this crystal is 2 meV per atom lower, so this one may be unstable to a distortion that this supercell can't hold."]}, "run_times": {"this_property": ["Our DFT code, r²SCAN single point (16 atoms, 48 k-points): 11 s on 4 vCPUs (Intel Xeon).", "Our DFT code, HSE06 single point with band energies (16 atoms, 30 k-points, bands at 1 k-point): 35 s on 16 vCPUs (Intel Xeon).", "Our DFT code, r²SCAN single point with band energies (16 atoms, 135 k-points, bands at 4 k-points): 22 s on 4 vCPUs (Intel Xeon).", "Our DFT code, r²SCAN DFPT Γ-point phonons, permittivity and Born charges with their ground state (16 atoms, 48 k-points, further k-points of its own for the field's response): 35 s on 16 vCPUs (AMD EPYC).", "pydefect, finite-size charge corrections, 44 runs: 2 to 3 s each on 4 vCPUs, summing to 1.8 min.", "Its runs, timed or not, include those on the perfect crystal, and the semilocal search for the defect's structures."]}}